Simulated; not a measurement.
{"formula": "PbCeBr6", "space_group": "R-3", "property": "orbital make-up of the electronic states", "method": {"name": "r²SCAN+rVV10, with Löwdin's projections of the states", "program": "our DFT code", "known_error": "In our tests on 61 crystals, our DFT code and VASP agreed within 0.05 eV on a centre and 1 point on a share nine times in ten, but another choice of orbitals often changes a share by 10 to 60% of itself, and typically moves a centre by 0.1 eV, or by 0.3 for an early metal's d and 0.7 for a metal's p."}, "notes": ["Our DFT code projects the states on free atoms' orbitals, made orthogonal by Löwdin's method, and our own script averages over energy, so counts and shares are approximate.", "A shell's centre is the mean energy of the middle 80% of its filled states, over all its element's atoms, and its marks are the means around their 10% and 90% points. Its count includes its share of the bonds, so a formally empty shell has one too.", "Energies are from the valence-band top, and states are counted down to −12 eV, or −17 for Pb 6s, Pb 6p, Ce 5d and Br 4p. A shell may have gaps between its marks, so its centre is a mean and needn't be a level. Weight in a distant band can pull a mark far out, and the centre too.", "The shares of the highest filled and the lowest empty state are means over any states that are degenerate with them. Those within 0.3 eV can differ, since a flatter band nearby can outweigh that state.", "The rest of the states lies in shells that aren't named, such as most elements' outer s, or in no orbital, as between the atoms. Most metals' empty p shells aren't projected on, so their neighbours' counts and shares take in part of that weight.", "The d shell of Ce is wide enough to take in part of the neighbours' states, so its weight in the filled states can be too high.", "These states are calculated without spin–orbit coupling, which would split Br 4p, Ce 4f and Pb 6p.", "The remaining notes are on the crystal's structure and ground state.", "r²SCAN leaves the 4f electron of trivalent Ce at the Fermi level, which can make an insulator a metal. A partly filled 4f shell has several states in r²SCAN, and a calculation can end in one that is up to 0.1 eV per atom above the lowest.", "With spin–orbit coupling a gap in r²SCAN+rVV10 is usually too narrow, so it needn't be nearer the real one than the gap without."], "caution": "The crystal's structure or ground state is in some doubt; see the notes after the results.", "values": {"filled_shells": {"Pb 6s": {"electrons_per_atom": 2.0, "centre_eV": -6.34, "lower_mark_eV": -7.6, "upper_mark_eV": -0.5}, "Pb 6p": {"electrons_per_atom": 1.3, "centre_eV": null, "lower_mark_eV": null, "upper_mark_eV": -1.4}, "Ce 5d": {"electrons_per_atom": 2.0, "centre_eV": null, "lower_mark_eV": null, "upper_mark_eV": -1.1}, "Ce 4f": {"electrons_per_atom": 1.0, "centre_eV": -0.9, "lower_mark_eV": -1.7, "upper_mark_eV": -0.3}, "Br 4p": {"electrons_per_atom": 5.3, "centre_eV": -1.43, "lower_mark_eV": -2.7, "upper_mark_eV": -0.5}}, "shares_within_0.3_eV_of_the_valence_band_top_percent": {"Br 4p": 81, "Pb 6s": 11, "Ce 4f": 6, "Ce 5d": 1, "the rest": 1}, "shares_within_0.3_eV_of_the_conduction_band_bottom_percent": {"Ce 4f": 96, "Br 4p": 3}, "shares_of_the_highest_filled_state_percent": {"Br 4p": 77, "Pb 6s": 13, "Ce 4f": 8, "the rest": 2}, "shares_of_the_lowest_empty_state_percent": {"Ce 4f": 100}}, "structure": {"cell": {"a": 6.993, "c": 19.54}, "sites": [["Pb", "3a", 0, 0, 0], ["Ce", "3b", 0, 0, 0.5], ["Br", "18f", 0.0277, 0.3407, 0.4189]], "relaxed_in": "r²SCAN+rVV10", "starting_structure": "a calculated one from the Alexandria database"}, "ground_state": {"method": "r²SCAN+rVV10", "program": "our DFT code", "energy_above_hull_meV_per_atom": 27, "magnetic_order": "none"}, "notes_on_the_results": {"notes": ["Part of Pb 6p lies far down, among the s bands, which pull its lower mark down to −13.5 eV, and can pull its centre too, which comes out at −3.67 eV, so neither is given as a value.", "Part of Ce 5d lies far down, among the s bands, which pull its lower mark down to −13.7 eV, and can pull its centre too, which comes out at −3.30 eV, so neither is given as a value.", "The remaining notes are on the crystal's structure and ground state.", "Spin–orbit coupling narrows the gap in r²SCAN+rVV10 little, if at all. In our tests on such compounds of Pb, Bi or Po, that gap was typically 20 to 30% narrower than HSE06's, which may itself be too wide.", "Its Ce comes out tetravalent, with no moment, which is doubtful in a compound without N, O, F or Cl: in our tests Ce was trivalent in all 30 such compounds that had a gap and a measured structure, though most of their formulas ask for that. So the real crystal, if it exists, may have moments on Ce, and then a narrower gap or none, whatever the method's usual error."]}, "run_times": {"this_property": ["Our DFT code, r²SCAN+rVV10 single point with density of states (8 atoms, 5×5×5 k-mesh, 10×10×10 k-mesh for the density of states): 36 s on 16 vCPUs (Intel Xeon)."]}}